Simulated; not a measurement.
{"formula": "TlRu(SO4)2", "space_group": "C2/m", "property": "refractive index and optical absorption", "method": {"name": "r²SCAN by independent particles, moved to HSE06's gap, without excitons, local fields, phonons or spin–orbit coupling", "program": "dft", "known_error": "We have no test on magnets, and in our tests on 54 other crystals with direct gaps over 1.2 eV, it missed the refractive index measured below the gap by 3% on average."}, "notes": ["Spin–orbit coupling, which is left out, may change the gap and this spectrum.", "The onsets share the error of HSE06's gap. In our one test on a magnet of a 4d or 5d metal HSE06's gap was about 2 eV wider than the measured one, and in 44 magnetic insulators of 3d metals it missed by 0.7 eV on average.", "The remaining notes are on the crystal's structure and ground state.", "The magnetic orders were compared without spin–orbit coupling, which is strong on Ru, and can change which is lowest.", "r²SCAN can choose the wrong magnetic order, or give one to a crystal that really has none."], "caution": "Some of these results are doubtful; see the notes after them.", "structure": {"cell": {"a": 8.13, "b": 5.192, "c": 8.215, "beta": 95.76}, "sites": [["Tl", "2a", 0, 0, 0], ["Ru", "2c", 0, 0, 0.5], ["S", "4i", 0.3791, 0, 0.6897], ["O", "4i", 0.2541, 0, 0.5478], ["O", "4i", 0.3179, 0, 0.8492], ["O", "8j", 0.0099, 0.2684, 0.3215]], "relaxed_in": "r²SCAN", "starting_structure": "a calculated one from the Alexandria database"}, "values": {"refractive_index_at_long_wavelengths": 1.83, "electronic_permittivity": 3.36, "refractive_index_at_589_nm": 1.88, "refractive_index_at_589_nm_by_polarisation": {"nearly perpendicular to the bc plane": 1.8, "at 6° from c": 1.88, "along b": 1.96}, "birefringence_at_long_wavelengths": 0.116, "birefringence_at_589_nm": 0.164, "abbe_number": null, "onset_of_direct_absorption_at_1_per_μm_eV": 2.78, "onset_above_band_gap_eV": 0.38, "onset_of_direct_absorption_at_10_per_μm_eV": 3.47, "direct_absorption_at_589_nm_per_μm": 0, "efficiency_of_an_ideal_solar_cell_0.5_μm_thick_by_direct_absorption_percent": 4.3}, "ground_state": {"method": "r²SCAN", "program": "dft", "energy_above_hull_meV_per_atom": 7, "magnetic_order": "antiferromagnetic"}, "notes_on_the_results": {"notes": ["Every transition is moved up by 1.64 eV, which makes the least direct gap 2.40 eV, as in HSE06. That is also its band gap.", "The transition across r²SCAN's least direct gap is forbidden or nearly so: its Kane energy 2|p|²/m is under 0.01 eV. No transition at that point up to 3.0 eV higher has a mean Kane energy of 1 eV.", "Direct absorption that is under 1 per μm, but can still matter in a thick piece, begins at the least direct gap of 2.40 eV.", "The polarisations' onsets lie close together: their spread, from where one reaches 1 per μm to where all do, is 0.05 eV.", "Up to 9 eV, the mean ε₂, smoothed by 0.1 eV, has peaks of 1.7 at 3.5 eV, 2.4 at 4.9 eV, 2.4 at 6.8 eV and 3.4 at 8.2 eV.", "The mean index rises by 0.0512 from 656 to 486 nm, for an Abbe number of 17.3, which doesn't count, since the crystal absorbs at or near those wavelengths.", "Sunlight (AM1.5G) offers 7.5 mA/cm² above the band gap of 2.40 eV, of which a film 500 nm thick on a mirror, with no reflection at its front, absorbs 2.3. With only the radiative loss of a perfect absorber with that gap, a film's efficiency would be 4.3%. That is as uncertain as the absorption near the edge.", "The shift exceeds the gap that it corrects, so the strength of the absorption near the edge is uncertain. Where that absorption is strong, the index is uncertain too, even at long wavelengths. In a magnet one shift for all transitions is crude, and those within an ion's own shell, which colour many such crystals, are missing. With Tl, spin–orbit coupling could lower the edge by anything from almost nothing to about 1.2 eV, and no value from this spectrum is corrected for that. If p, d or f levels of Tl form a band edge, spin–orbit coupling mixes them, which can brighten a weak or forbidden transition, though not one that parity forbids.", "The remaining notes are on the crystal's structure and ground state.", "The crystal lies 7 meV per atom above another structure of this formula, one from our own calculations in space group R-3.", "Without a U, the gap in r²SCAN of a compound with moments on an open d shell can be several times too narrow."]}, "run_times": {"this_property": ["HSE06 single point (24 atoms, 32 k-points, spin-polarised): 87 s on 16 vCPUs (Intel Xeon).", "r²SCAN single point with independent-particle optics (24 atoms, 128 k-points, 173 bands, k·p interpolation between the k-points, spin-polarised): 2.4 min on 16 vCPUs (Intel Xeon).", "r²SCAN single point with independent-particle optics (24 atoms, 128 k-points, 1 k-point for the optics, 42 empty bands, spin-polarised): 81 s on 16 vCPUs (Intel Xeon).", "Together these used 83 vCPU-minutes."]}}